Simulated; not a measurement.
{"formula": "CaBiO2Cl", "space_group": "P2_1/m", "property": "barrier to an ion's migration", "of": {"ion": "Ca", "charge": 2, "mechanism": "vacancy", "path": "the easiest"}, "method": {"name": "r²SCAN in a supercell, on paths from nudged elastic bands in the learned potential PET-MAD", "program": "The DFT code, with UPET 0.3.1 and ASE 3.30 for the paths", "known_error": "For doubly charged ions in crystals without moments we have compared only four barriers with measurements, which plain r²SCAN missed by 0.1 to 0.3 eV, three of them too low."}, "notes": ["The barrier is the least energy, above the lowest form of one isolated vacancy, at which the hops that were found join into an endless path. The energy to make the vacancy, its binding to other defects, and zero-point motion are left out.", "The supercell has 60 atoms and repeats every 8.7 Å, with the crystal's lattice held. The vacancy is made by removing Ca²⁺, against a uniform background charge, so no polaron goes with it.", "The potential's own figures and the size corrections come from structures that the learned potential PET-MAD relaxed and DFT didn't. The potential was trained on r²SCAN, and has no notion of charge.", "Each energy has its own size correction, for the strain between the defect and its periodic copies, which the potential finds in a cell of 240 atoms.", "The search follows a limited number of forms and hops, and can miss a lower path.", "Fixed settings of the search for hops, unless a run says otherwise: BFGS relaxes the defect's forms to 0.015 eV/Å or for 150 steps, whichever comes first. Each hop is first relaxed halfway along, in up to 5 of the roomiest ways past the atoms in between. Only hops that may bear on a barrier, and a few more, get a band, by one of those ways. Another way gets one only if its middle lies below that band's top, so a lower way can be missed. A band starts with 5 to 9 images between its ends, and has springs of 1 eV/Å² and the improved tangent. FIRE moves it to 0.3 eV/Å or for 25 steps, and then, with its top image climbing and looser limits for the others, to 0.04 eV/Å or for 80 steps. A band that passes a resting place is split there. A top image that hasn't settled is then moved on its own, by BFGS. A hop is given up if its ends relax to other places, if over 0.12 eV/Å is left on its top image, or if an atom jumps over 2.2 Å between images. In a larger cell BFGS relaxes each form and saddle to 0.01 eV/Å or for 110 steps, with a saddle kept from moving along its unstable mode, or along its band if none is found. It counts as lost there if its fastest atom's distance to one of its 4 nearest neighbours changes by over 0.3 Å. Any band still running 120 minutes into the search is stopped, and so is any relaxation at 180 minutes.", "Fixed settings of the denser bands in PET-MAD: up to 12 hops that still have no saddle, and may decide the easiest path or the barrier that was asked for, get such bands from two starts, and keep the lower. Those have 7 to 35 images between their ends, whatever number the run has set, and springs of 5 eV/Å². FIRE moves them whole for up to 250 steps, and only then do their top images climb, by BFGS. They are given up 220 minutes into the search, and in this potential the search's other two limits on time are 180 minutes longer than usual.", "Fixed settings of DFT's correction of a hop: it takes up to 10 quasi-Newton steps, which start from the potential's force constants and move no atom over 0.2 Å. They end once the next is predicted to change the energy by under 0.02 eV, or 0.06 after the last that is allowed, and that change is added. A saddle whose first forces reach 0.15 eV/Å (rms) is also tested by a step off it, if any step is left.", "The values leave out spin–orbit coupling.", "The remaining notes are on the crystal's structure and ground state.", "With spin–orbit coupling a gap in r²SCAN is usually too narrow, so it needn't be nearer the real one than the gap without."], "structure": {"cell": {"a": 6.432, "b": 4.106, "c": 7.758, "beta": 104.89}, "sites": [["Ca", "2e", 0.1727, 0.25, 0.4219], ["Bi", "2e", 0.1769, 0.25, 0.9076], ["O", "2e", 0.9725, 0.25, 0.098], ["O", "2e", 0.9906, 0.25, 0.6454], ["Cl", "2e", 0.5593, 0.25, 0.3187]], "relaxed_in": "r²SCAN", "starting_structure": "a calculated one from the Materials Project"}, "values": {"barrier_eV": 1.39, "path_crosses_the_crystal": "along b", "hops_calculated_in_DFT": [{"between": "two Ca sites", "length_Å": 3.46, "saddle_above_the_lowest_form_eV": 1.39}], "neighbours_of_the_moving_ion": {"at_the_limiting_saddle": "2 O at 2.13 Å and 2 Cl at 2.83 Å", "nearest_other_atom_there": "O at 3.13 Å", "nearest_O_there_had_they_not_moved": "1.54 Å", "nearest_O_when_it_is_on_its_lattice_site": "4 at 2.30 to 2.51 Å"}, "size_correction_in_the_barrier_eV": 0.07, "by_the_learned_potential_alone": {"barrier_eV": 1.35, "energies_along_the_limiting_hop_without_size_correction_eV": [0.0, 0.22, 0.75, 1.28, 0.76, 0.23, 0.0], "limiting_hop_bows_by_Å": 0.2}}, "ground_state": {"method": "r²SCAN", "program": "dft", "energy_above_hull_meV_per_atom": 0, "magnetic_order": "none"}, "notes_on_the_results": {"notes": ["On the potential's vacancy and saddle, r²SCAN found forces of 0.11 eV/Å (rms). Relaxing them in r²SCAN moved atoms by up to 0.09 Å. That took 1 step for the vacancy and 1 step for the saddle.", "Of 3 candidate hops, the potential has a finished band for each. With no correction for the cell's size, it has the limiting hop's top at 1.28 eV. The lowest hops that this calculation left to the potential are one of 4.11 Å along b, with its top at 1.87 eV; one of 4.56 Å, at 1.96 eV.", "By the potential alone, on structures that it relaxed and with its size corrections, joining hops into one network in the ab plane takes 0.61 eV more than its own easiest path. The network's highest saddle has no such correction, and can be 0.2 eV off, or more if it was lost in the larger cell by sliding towards a lower way.", "No barrier is given for all three directions, since Ca's sites don't join up in all three directions by hops of up to 6.2 Å, the longest that the search follows.", "In the supercell the potential has 1.28 eV for the saddle that limits its own easiest path, and on the same structures, with no atom moved, a second potential, PET-OMat, has 1.36 eV.", "The remaining notes are on the crystal's structure and ground state.", "Without spin–orbit coupling, a wide gap in r²SCAN of an oxide of Bi is typically within about 10% of the measured edge of absorption."]}, "run_times": {"this_property": ["The learned potential PET-MAD, relaxations and nudged elastic bands for a vacancy's hops, then single points of the smaller cell in PET-OMat (59 atoms, at least 3 paths, minima and saddles relaxed again with 239 atoms): 3.4 min on 16 vCPUs (AMD EPYC).", "The learned potential PET-MAD, finite-difference Hessian to precondition DFT's steps, 2 runs (59 atoms): 32 to 35 s each on 4 vCPUs (AMD EPYC).", "r²SCAN single point, 4 runs (59 atoms, 1 k-point, charged cell): 40 to 44 s each on 4 vCPUs (Intel Xeon), summing to 2.8 min.", "Together these used 69 vCPU-minutes."]}}